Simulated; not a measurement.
{"material": "amorphous Sc₀.₉Zr₀.₁O₁.₅₅ on Si", "family": "amorphous insulators on silicon, germanium and other cubic channels", "design": {"channel": "Si", "host": "Sc", "guest": "Zr", "share": 0.1, "nitrogen": 0}, "what": "one periodic stack of partly crystallised Sc₀.₉Zr₀.₁O₁.₅₅ and Si(001), with two interfaces", "formula": "Sc42Zr5O89Si88", "method": "A stack is periodic, with two abrupt interfaces on Si(001), and has no native oxide, interlayer, hydrogen or fixed charge. The insulator has just enough extra anions to take the electrons of the faces' cut bonds. The insulator was melted and quenched between the faces by the learned potential PET-MAD, with every mass set to 25 u, under restraints that keep the channel whole, its back bonds free of anions, the anions apart and the film unpolarised. Then r²SCAN relaxed it for up to about eight steps at one k-point, with the channel's inner planes held, and lined up the two sides by the potentials at their atoms. The insulator's edges are medians over 6 cells of the glass alone, which PET-MAD quenched and r²SCAN relaxed. They are from PBE0 with 1/ε∞ of exact exchange, in one snapshot of PET-MAD's zero-point and 300 K vibrations. The channel's edges are HSE06's at r²SCAN's lattice, with the valence edge raised as spin–orbit coupling raises r²SCAN's. The code is our DFT code, but for the channel's lattice and spin–orbit shift and the glass's ε∞, which are VASP's.", "check_against_measurements": {"summary": "This method failed its check, against internal photoemission from one group on 12 channels and photoemission from seven groups on silicon. Between channels, a change in the insulator's conduction edge over the channel's valence edge was 0.68 eV off (root mean square), where 0.5 was allowed and predicting no change gives 0.70. A change of insulator was 0.69 eV off for electrons, against 0.64, and 0.87 for holes, against 0.92. Without silica, both were about twice as far off as predicting no change. Against internal photoemission, the conduction edges of insulators other than silica lay 0.5 eV too low on silicon, on average, and 0.5 eV too high on germanium. Barriers for holes were 0.7 eV too high on average, and Al₂O₃'s and HfO₂'s on silicon 0.9 to 2.3 eV too high. Nine of the alloy channels weren't compared, SiGe among them. The channel's gap, which the barrier for electrons subtracts, is unchecked, as are the density, the permittivity and the bonds.", "properties": {}}, "caveats": ["The potential feels no long-range field, and it sets where the ions near the interface end up, and so the interface's dipole. Melting eight pairs again in r²SCAN moved their mean barriers by up to 0.7 eV, and the standard errors leave that out.", "A stack has a gap if r²SCAN gives it over 0.3 eV at its one k-point. The others are averaged in, and the mean is unsound if they are the majority.", "By our own rule, a cell is partly crystallised if its cations' strongest Bragg peak is over half a perfect crystal's. Glassy ones have 0.15 to 0.4 of it, and some lie between.", "The hybrid's gaps of these glasses can miss those of real films by about 2 eV either way. Silica's is 9.9 eV against a measured 8.9 (Afanas'ev and Stesmans, 2000)."], "against_photoemission": "This very pair wasn't compared. In the check's Sc₂O₃ on Si, the insulator's conduction edge over the channel's valence edge is 0.33 eV below one group's measured value, and the barrier for holes is 0.51 eV above what follows from that group's gap of the insulator. This design may miss by another amount.", "this_stack": {"electron_barrier_ev": 2.14, "hole_barrier_ev": 2.568, "r2scan_gap_at_one_k_point_ev": 1.232}, "mean_of_all_stacks": {"electron_barrier_ev": 1.635, "hole_barrier_ev": 3.072, "percent_with_a_gap": 100.0}, "partly_crystallised": true, "strongest_bragg_peak_of_the_cations": 0.541, "mean_atom_of_the_channel_faces": {"bonds_to_insulator_anions": 2.0, "bonds_to_insulator_cations": 0.0, "bonds_along_the_face": 0.0, "share_with_under_four_bonds": 0.0}, "largest_force_left_ev_angstrom": 0.201, "quench_ps": 13.8, "structure_from_learned_potential": {"lattice_angstrom": [[10.88, 0.0, 0.0], [0.0, 10.88, 0.0], [0.0, 0.0, 31.121]], "sites_fractional": [["Si", 0.0205, 0.0152, 0.4372], ["Si", 0.234, 0.2257, 0.441], ["Si", 0.0283, 0.5239, 0.4406], ["Si", 0.2344, 0.735, 0.4381], ["Si", 0.5298, 0.0157, 0.4446], ["Si", 0.7387, 0.2279, 0.4336], ["Si", 0.5275, 0.5177, 0.4383], ["Si", 0.7334, 0.7294, 0.4364], ["Si", 0.1284, 0.3726, 0.3971], ["Si", 0.3799, 0.1194, 0.3985], ["Si", 0.1254, 0.8718, 0.3936], ["Si", 0.3772, 0.6228, 0.3959], ["Si", 0.6249, 0.3714, 0.3933], ["Si", 0.878, 0.1183, 0.392], ["Si", 0.6227, 0.8726, 0.3954], ["Si", 0.8788, 0.621, 0.3951], ["Si", 0.0008, 0.2528, 0.3507], ["Si", 0.2539, 0.999, 0.3514], ["Si", 0.9977, 0.7498, 0.3501], ["Si", 0.2518, 0.4974, 0.3514], ["Si", 0.4957, 0.248, 0.351], ["Si", 0.749, 0.9949, 0.3499], ["Si", 0.4969, 0.7507, 0.3507], ["Si", 0.7525, 0.4976, 0.3504], ["Si", 0.125, 0.125, 0.3059], ["Si", 0.375, 0.375, 0.3059], ["Si", 0.125, 0.625, 0.3059], ["Si", 0.375, 0.875, 0.3059], ["Si", 0.625, 0.125, 0.3059], ["Si", 0.875, 0.375, 0.3059], ["Si", 0.625, 0.625, 0.3059], ["Si", 0.875, 0.875, 0.3059], ["Si", 0.0, 0.0, 0.2622], ["Si", 0.25, 0.25, 0.2622], ["Si", 0.0, 0.5, 0.2622], ["Si", 0.25, 0.75, 0.2622], ["Si", 0.5, 0.0, 0.2622], ["Si", 0.75, 0.25, 0.2622], ["Si", 0.5, 0.5, 0.2622], ["Si", 0.75, 0.75, 0.2622], ["Si", 0.125, 0.375, 0.2185], ["Si", 0.375, 0.125, 0.2185], ["Si", 0.125, 0.875, 0.2185], ["Si", 0.375, 0.625, 0.2185], ["Si", 0.625, 0.375, 0.2185], ["Si", 0.875, 0.125, 0.2185], ["Si", 0.625, 0.875, 0.2185], ["Si", 0.875, 0.625, 0.2185], ["Si", 0.0, 0.25, 0.1748], ["Si", 0.25, 0.0, 0.1748], ["Si", 0.0, 0.75, 0.1748], ["Si", 0.25, 0.5, 0.1748], ["Si", 0.5, 0.25, 0.1748], ["Si", 0.75, 0.0, 0.1748], ["Si", 0.5, 0.75, 0.1748], ["Si", 0.75, 0.5, 0.1748], ["Si", 0.125, 0.125, 0.1311], ["Si", 0.375, 0.375, 0.1311], ["Si", 0.125, 0.625, 0.1311], ["Si", 0.375, 0.875, 0.1311], ["Si", 0.625, 0.125, 0.1311], ["Si", 0.875, 0.375, 0.1311], ["Si", 0.625, 0.625, 0.1311], ["Si", 0.875, 0.875, 0.1311], ["Si", 0.0025, 0.0002, 0.0873], ["Si", 0.2506, 0.2506, 0.0892], ["Si", 0.001, 0.4993, 0.0862], ["Si", 0.2508, 0.7508, 0.0844], ["Si", 0.4978, 0.0031, 0.0885], ["Si", 0.7495, 0.2528, 0.0852], ["Si", 0.4968, 0.5032, 0.0852], ["Si", 0.7541, 0.7475, 0.0881], ["Si", 0.1357, 0.3783, 0.0446], ["Si", 0.3758, 0.1301, 0.0455], ["Si", 0.1298, 0.8828, 0.041], ["Si", 0.3755, 0.6308, 0.0373], ["Si", 0.6195, 0.3754, 0.0404], ["Si", 0.8819, 0.1277, 0.0431], ["Si", 0.6301, 0.8826, 0.0484], ["Si", 0.88, 0.6257, 0.0416], ["Si", 0.0321, 0.2339, 0.0026], ["Si", 0.2401, 0.0313, 0.9985], ["Si", 0.9848, 0.7766, 0.9991], ["Si", 0.2746, 0.4744, 0.9955], ["Si", 0.4774, 0.2595, 0.9967], ["Si", 0.7716, 0.982, 0.0032], ["Si", 0.5247, 0.7577, 0.0004], ["Si", 0.7199, 0.5319, 0.0009], ["O", 0.7459, 0.9161, 0.7188], ["Sc", 0.609, 0.5717, 0.5286], ["O", 0.264, 0.0247, 0.5455], ["Sc", 0.353, 0.3314, 0.6594], ["O", 0.6466, 0.4392, 0.7875], ["O", 0.1885, 0.877, 0.6504], ["O", 0.132, 0.6318, 0.458], ["Sc", 0.3781, 0.6258, 0.6882], ["Sc", 0.0955, 0.07, 0.5261], ["Sc", 0.7712, 0.2993, 0.7778], ["O", 0.73, 0.7006, 0.5568], ["Zr", 0.8528, 0.3604, 0.9203], ["O", 0.695, 0.1437, 0.7977], ["Sc", 0.5922, 0.1694, 0.6782], ["O", 0.474, 0.7101, 0.6355], ["Sc", 0.6417, 0.5984, 0.6705], ["Sc", 0.0444, 0.2875, 0.7419], ["Sc", 0.1838, 0.8373, 0.7169], ["Zr", 0.2404, 0.6096, 0.7893], ["O", 0.7544, 0.2122, 0.6421], ["O", 0.9901, 0.7838, 0.7214], ["Sc", 0.6475, 0.3312, 0.5903], ["O", 0.7186, 0.025, 0.9571], ["O", 0.3017, 0.5124, 0.6415], ["Sc", 0.3611, 0.6033, 0.5879], ["Sc", 0.3835, 0.9124, 0.6505], ["Sc", 0.1091, 0.3295, 0.5891], ["O", 0.5172, 0.2155, 0.5462], ["O", 0.179, 0.9136, 0.8704], ["O", 0.2092, 0.5055, 0.9507], ["Sc", 0.8573, 0.596, 0.5924], ["O", 0.5028, 0.9738, 0.4939], ["O", 0.9953, 0.9666, 0.5677], ["O", 0.3102, 0.0829, 0.642], ["Sc", 0.1327, 0.0798, 0.6626], ["O", 0.6365, 0.7089, 0.8733], ["O", 0.1338, 0.1339, 0.9838], ["O", 0.4883, 0.7191, 0.5483], ["O", 0.786, 0.2256, 0.8895], ["O", 0.3714, 0.8183, 0.7076], ["O", 0.5044, 0.4728, 0.5713], ["Sc", 0.36, 0.866, 0.5329], ["Sc", 0.8805, 0.1038, 0.6069], ["Sc", 0.1462, 0.4224, 0.899], ["O", 0.2141, 0.2589, 0.882], ["O", 0.6236, 0.9111, 0.7932], ["Sc", 0.1023, 0.5917, 0.5321], ["Sc", 0.8852, 0.3512, 0.5247], ["O", 0.7718, 0.2066, 0.5568], ["Sc", 0.9865, 0.7786, 0.788], ["O", 0.4375, 0.2353, 0.7122], ["O", 0.8274, 0.8486, 0.8957], ["O", 0.7544, 0.4819, 0.9534], ["O", 0.632, 0.6523, 0.985], ["O", 0.1729, 0.8117, 0.7825], ["Sc", 0.8671, 0.8545, 0.5301], ["O", 0.9316, 0.3779, 0.7919], ["O", 0.5783, 0.6912, 0.7267], ["O", 0.6328, 0.9996, 0.876], ["O", 0.0362, 0.2388, 0.5396], ["O", 0.9963, 0.4739, 0.574], ["Sc", 0.9692, 0.5297, 0.8246], ["Sc", 0.0215, 0.595, 0.7038], ["Sc", 0.6984, 0.5986, 0.7645], ["O", 0.1699, 0.0201, 0.7225], ["Zr", 0.6097, 0.8089, 0.5908], ["O", 0.9882, 0.4839, 0.4888], ["O", 0.6794, 0.298, 0.7193], ["O", 0.2889, 0.2865, 0.5885], ["O", 0.8982, 0.1781, 0.7423], ["O", 0.8866, 0.923, 0.8104], ["O", 0.2534, 0.498, 0.5451], ["O", 0.5212, 0.8356, 0.9546], ["O", 0.8202, 0.6752, 0.8035], ["O", 0.3953, 0.0315, 0.8685], ["Sc", 0.1911, 0.0762, 0.9007], ["O", 0.747, 0.4584, 0.5474], ["O", 0.5312, 0.9925, 0.6816], ["Sc", 0.3833, 0.1258, 0.5854], ["O", 0.3484, 0.461, 0.7759], ["O", 0.0383, 0.7498, 0.9514], ["O", 0.9437, 0.9733, 0.6496], ["O", 0.9759, 0.9704, 0.4847], ["O", 0.4924, 0.4783, 0.6942], ["Sc", 0.6432, 0.0964, 0.5281], ["O", 0.4891, 0.4681, 0.4856], ["Sc", 0.2984, 0.1404, 0.7423], ["O", 0.9658, 0.4567, 0.8858], ["Sc", 0.5476, 0.8759, 0.7329], ["O", 0.9723, 0.6851, 0.642], ["O", 0.7933, 0.7991, 0.476], ["O", 0.178, 0.4852, 0.8389], ["Sc", 0.3824, 0.367, 0.5309], ["O", 0.723, 0.9509, 0.563], ["O", 0.3569, 0.7114, 0.8213], ["Sc", 0.8605, 0.8349, 0.6768], ["O", 0.7217, 0.7482, 0.6402], ["O", 0.0246, 0.7085, 0.8495], ["O", 0.9872, 0.4132, 0.6966], ["O", 0.0269, 0.2015, 0.6255], ["O", 0.9834, 0.3018, 0.959], ["O", 0.2115, 0.6345, 0.7179], ["Sc", 0.7326, 0.8218, 0.8357], ["O", 0.5079, 0.2536, 0.63], ["Sc", 0.8058, 0.0243, 0.765], ["Sc", 0.8073, 0.0472, 0.9005], ["Zr", 0.0201, 0.837, 0.8943], ["O", 0.5093, 0.1774, 0.9554], ["O", 0.9746, 0.717, 0.5543], ["O", 0.6432, 0.1221, 0.4574], ["Zr", 0.5302, 0.0692, 0.8203], ["O", 0.2275, 0.7396, 0.5699], ["O", 0.4016, 0.9926, 0.7782], ["O", 0.1279, 0.1179, 0.4549], ["O", 0.3814, 0.3715, 0.9851], ["O", 0.7855, 0.5539, 0.7107], ["Sc", 0.077, 0.815, 0.6034], ["O", 0.2911, 0.8048, 0.4785], ["O", 0.4676, 0.9426, 0.5887], ["O", 0.1963, 0.2491, 0.6947], ["O", 0.8624, 0.8646, 0.9911], ["O", 0.0006, 0.0279, 0.9068], ["O", 0.6345, 0.6215, 0.456], ["Sc", 0.4967, 0.016, 0.9243], ["O", 0.8126, 0.2935, 0.471], ["O", 0.0478, 0.594, 0.772], ["O", 0.3003, 0.0041, 0.9514], ["O", 0.4438, 0.2359, 0.8022], ["O", 0.7365, 0.4712, 0.6319], ["Sc", 0.8133, 0.3645, 0.6788], ["Sc", 0.2876, 0.3242, 0.8207], ["Sc", 0.684, 0.7597, 0.9258], ["O", 0.1844, 0.2313, 0.7826], ["Sc", 0.3031, 0.8803, 0.823], ["Sc", 0.5038, 0.3725, 0.7509], ["O", 0.2907, 0.2779, 0.4845]]}, "structure_after_r2scan": {"lattice_angstrom": [[10.88, 0.0, 0.0], [0.0, 10.88, 0.0], [0.0, 0.0, 31.121]], "sites_fractional": [["Si", 0.0202, 0.0164, 0.4369], ["Si", 0.2331, 0.2259, 0.44], ["Si", 0.0144, 0.5115, 0.4343], ["Si", 0.2215, 0.7208, 0.4396], ["Si", 0.5128, 0.0025, 0.4402], ["Si", 0.7251, 0.2147, 0.4345], ["Si", 0.5299, 0.5197, 0.4374], ["Si", 0.7364, 0.7295, 0.4342], ["Si", 0.1278, 0.3682, 0.3947], ["Si", 0.3742, 0.1181, 0.3965], ["Si", 0.1241, 0.869, 0.3949], ["Si", 0.375, 0.622, 0.3968], ["Si", 0.6248, 0.3695, 0.3941], ["Si", 0.8754, 0.1186, 0.3928], ["Si", 0.6207, 0.8689, 0.3936], ["Si", 0.876, 0.6215, 0.3914], ["Si", 0.9986, 0.25, 0.3498], ["Si", 0.2503, 0.9964, 0.3507], ["Si", 0.9982, 0.7503, 0.349], ["Si", 0.2511, 0.4965, 0.3508], ["Si", 0.4951, 0.2467, 0.3506], ["Si", 0.7477, 0.9944, 0.3496], ["Si", 0.4949, 0.7477, 0.3499], ["Si", 0.7496, 0.4952, 0.3493], ["Si", 0.125, 0.125, 0.3059], ["Si", 0.375, 0.375, 0.3059], ["Si", 0.125, 0.625, 0.3059], ["Si", 0.375, 0.875, 0.3059], ["Si", 0.625, 0.125, 0.3059], ["Si", 0.875, 0.375, 0.3059], ["Si", 0.625, 0.625, 0.3059], ["Si", 0.875, 0.875, 0.3059], ["Si", 0.0, 0.0, 0.2622], ["Si", 0.25, 0.25, 0.2622], ["Si", 0.0, 0.5, 0.2622], ["Si", 0.25, 0.75, 0.2622], ["Si", 0.5, 0.0, 0.2622], ["Si", 0.75, 0.25, 0.2622], ["Si", 0.5, 0.5, 0.2622], ["Si", 0.75, 0.75, 0.2622], ["Si", 0.125, 0.375, 0.2185], ["Si", 0.375, 0.125, 0.2185], ["Si", 0.125, 0.875, 0.2185], ["Si", 0.375, 0.625, 0.2185], ["Si", 0.625, 0.375, 0.2185], ["Si", 0.875, 0.125, 0.2185], ["Si", 0.625, 0.875, 0.2185], ["Si", 0.875, 0.625, 0.2185], ["Si", 0.0, 0.25, 0.1748], ["Si", 0.25, 0.0, 0.1748], ["Si", 0.0, 0.75, 0.1748], ["Si", 0.25, 0.5, 0.1748], ["Si", 0.5, 0.25, 0.1748], ["Si", 0.75, 0.0, 0.1748], ["Si", 0.5, 0.75, 0.1748], ["Si", 0.75, 0.5, 0.1748], ["Si", 0.125, 0.125, 0.1311], ["Si", 0.375, 0.375, 0.1311], ["Si", 0.125, 0.625, 0.1311], ["Si", 0.375, 0.875, 0.1311], ["Si", 0.625, 0.125, 0.1311], ["Si", 0.875, 0.375, 0.1311], ["Si", 0.625, 0.625, 0.1311], ["Si", 0.875, 0.875, 0.1311], ["Si", 0.0004, 0.0026, 0.0867], ["Si", 0.2495, 0.2515, 0.0892], ["Si", 0.9997, 0.5006, 0.0865], ["Si", 0.249, 0.7524, 0.0846], ["Si", 0.4965, 0.0047, 0.089], ["Si", 0.7478, 0.2549, 0.0851], ["Si", 0.4949, 0.5048, 0.0857], ["Si", 0.754, 0.7479, 0.0884], ["Si", 0.1337, 0.3803, 0.0449], ["Si", 0.3758, 0.1317, 0.0456], ["Si", 0.1286, 0.8848, 0.0406], ["Si", 0.3729, 0.6312, 0.0378], ["Si", 0.618, 0.3802, 0.0407], ["Si", 0.8785, 0.1311, 0.0418], ["Si", 0.6277, 0.8823, 0.0497], ["Si", 0.8793, 0.6274, 0.0413], ["Si", 0.0312, 0.2388, 0.0022], ["Si", 0.238, 0.0358, 0.9988], ["Si", 0.9834, 0.7783, 0.9989], ["Si", 0.2721, 0.4758, 0.9959], ["Si", 0.4759, 0.2646, 0.9976], ["Si", 0.7677, 0.9797, 0.004], ["Si", 0.5206, 0.76, 0.0018], ["Si", 0.7167, 0.5388, 0.0014], ["O", 0.7252, 0.0108, 0.7142], ["Sc", 0.6155, 0.579, 0.5278], ["O", 0.2608, 0.019, 0.543], ["Sc", 0.346, 0.3032, 0.6543], ["O", 0.646, 0.4618, 0.7908], ["O", 0.1853, 0.8919, 0.6496], ["O", 0.1175, 0.6135, 0.4548], ["Sc", 0.3773, 0.6267, 0.6892], ["Sc", 0.0907, 0.0689, 0.5268], ["Sc", 0.7683, 0.3234, 0.7822], ["O", 0.737, 0.7093, 0.5572], ["Zr", 0.8524, 0.3698, 0.9212], ["O", 0.6887, 0.1729, 0.8051], ["Sc", 0.607, 0.1829, 0.6824], ["O", 0.4872, 0.7003, 0.6365], ["Sc", 0.653, 0.6474, 0.6693], ["Sc", 0.0396, 0.3062, 0.7461], ["Sc", 0.1829, 0.8443, 0.7152], ["Zr", 0.2309, 0.6222, 0.7883], ["O", 0.7661, 0.2428, 0.6461], ["O", 0.9733, 0.8094, 0.7204], ["Sc", 0.6567, 0.3493, 0.5955], ["O", 0.7093, 0.0102, 0.9569], ["O", 0.3324, 0.4957, 0.6446], ["Sc", 0.3778, 0.5961, 0.5904], ["Sc", 0.3775, 0.9308, 0.6511], ["Sc", 0.1232, 0.3428, 0.5783], ["O", 0.519, 0.2147, 0.5413], ["O", 0.1763, 0.9284, 0.869], ["O", 0.2067, 0.5114, 0.9514], ["Sc", 0.8717, 0.598, 0.5871], ["O", 0.4655, 0.9463, 0.4851], ["O", 0.9875, 0.9741, 0.57], ["O", 0.3079, 0.1041, 0.6374], ["Sc", 0.1337, 0.094, 0.6638], ["O", 0.6319, 0.7328, 0.8775], ["O", 0.1329, 0.1389, 0.984], ["O", 0.4913, 0.7215, 0.5478], ["O", 0.7831, 0.2329, 0.8926], ["O", 0.3773, 0.8192, 0.7063], ["O", 0.5137, 0.475, 0.5698], ["Sc", 0.3577, 0.8601, 0.531], ["Sc", 0.8945, 0.1349, 0.6104], ["Sc", 0.1412, 0.436, 0.8987], ["O", 0.209, 0.2733, 0.8812], ["O", 0.6276, 0.9397, 0.7936], ["Sc", 0.1348, 0.6249, 0.5307], ["Sc", 0.8845, 0.3546, 0.5228], ["O", 0.7789, 0.2229, 0.564], ["Sc", 0.9806, 0.7981, 0.787], ["O", 0.4407, 0.2627, 0.7109], ["O", 0.8288, 0.8615, 0.8946], ["O", 0.7514, 0.4854, 0.9545], ["O", 0.6324, 0.6613, 0.9849], ["O", 0.1665, 0.8274, 0.7808], ["Sc", 0.8668, 0.8597, 0.5282], ["O", 0.9303, 0.4011, 0.7928], ["O", 0.6513, 0.7658, 0.7225], ["O", 0.6276, 0.0091, 0.8776], ["O", 0.0356, 0.241, 0.5351], ["O", 0.0052, 0.4821, 0.5653], ["Sc", 0.9547, 0.5552, 0.8255], ["Sc", 0.0018, 0.6121, 0.7034], ["Sc", 0.6937, 0.6179, 0.7603], ["O", 0.1953, 0.0257, 0.7209], ["Zr", 0.6145, 0.8283, 0.5857], ["O", 0.9498, 0.4569, 0.4759], ["O", 0.6793, 0.3217, 0.7228], ["O", 0.2998, 0.2858, 0.5824], ["O", 0.8968, 0.1973, 0.7503], ["O", 0.8802, 0.9377, 0.811], ["O", 0.2607, 0.4992, 0.5462], ["O", 0.51, 0.8428, 0.9574], ["O", 0.812, 0.6886, 0.8039], ["O", 0.3894, 0.0515, 0.8701], ["Sc", 0.1921, 0.0896, 0.9002], ["O", 0.7539, 0.4676, 0.5473], ["O", 0.5049, 0.0216, 0.6844], ["Sc", 0.3859, 0.1216, 0.5781], ["O", 0.339, 0.4747, 0.7735], ["O", 0.0362, 0.7554, 0.9507], ["O", 0.944, 0.0099, 0.6555], ["O", 0.9744, 0.9726, 0.4846], ["O", 0.5331, 0.5535, 0.7141], ["Sc", 0.6699, 0.1306, 0.5237], ["O", 0.4946, 0.4729, 0.4852], ["Sc", 0.3043, 0.1597, 0.7433], ["O", 0.9606, 0.4687, 0.885], ["Sc", 0.541, 0.9099, 0.7338], ["O", 0.9771, 0.6836, 0.6383], ["O", 0.7989, 0.7954, 0.4741], ["O", 0.178, 0.5016, 0.839], ["Sc", 0.3928, 0.367, 0.5285], ["O", 0.7112, 0.9609, 0.5516], ["O", 0.3532, 0.7266, 0.8172], ["Sc", 0.8344, 0.8896, 0.6838], ["O", 0.721, 0.8066, 0.6387], ["O", 0.022, 0.7256, 0.8486], ["O", 0.9864, 0.4262, 0.6985], ["O", 0.0487, 0.2222, 0.6212], ["O", 0.9859, 0.309, 0.9584], ["O", 0.2035, 0.6471, 0.7157], ["Sc", 0.7264, 0.8348, 0.8369], ["O", 0.5222, 0.2575, 0.6302], ["Sc", 0.7936, 0.0541, 0.7717], ["Sc", 0.8049, 0.0554, 0.9018], ["Zr", 0.0202, 0.8502, 0.895], ["O", 0.5119, 0.1838, 0.9562], ["O", 0.9849, 0.7275, 0.551], ["O", 0.6237, 0.1069, 0.453], ["Zr", 0.5263, 0.0871, 0.8236], ["O", 0.2301, 0.7337, 0.5749], ["O", 0.4032, 0.0076, 0.7794], ["O", 0.1277, 0.1179, 0.4543], ["O", 0.3771, 0.3722, 0.9843], ["O", 0.801, 0.5767, 0.7106], ["Sc", 0.0737, 0.8169, 0.6046], ["O", 0.2531, 0.7649, 0.4883], ["O", 0.4584, 0.9416, 0.5893], ["O", 0.1957, 0.252, 0.6958], ["O", 0.8598, 0.8645, 0.9904], ["O", 0.9991, 0.0393, 0.9075], ["O", 0.6375, 0.6228, 0.4541], ["Sc", 0.4902, 0.0234, 0.9265], ["O", 0.7747, 0.2503, 0.482], ["O", 0.0385, 0.6142, 0.7719], ["O", 0.2973, 0.0117, 0.9511], ["O", 0.4387, 0.2519, 0.8015], ["O", 0.7375, 0.501, 0.6323], ["Sc", 0.8102, 0.3962, 0.6822], ["Sc", 0.2833, 0.3397, 0.8213], ["Sc", 0.6828, 0.7895, 0.9294], ["O", 0.1828, 0.2439, 0.7832], ["Sc", 0.2967, 0.8945, 0.8209], ["Sc", 0.5055, 0.396, 0.7535], ["O", 0.2915, 0.2806, 0.483]]}, "definitions": "The barrier for holes is the channel's valence edge less the insulator's, and that for electrons is the insulator's conduction edge less the channel's. By our own rule, the glass's valence edge passes over one filled level for every 20 anions, which in oxides usually puts it 0.2 to 0.7 eV under the highest, and with nitrogen can put it further. Its conduction edge passes over up to as many empty levels that are spread over fewer than ten atoms.", "run_times": ["r²SCAN and HSE06 on the channel's crystal in our DFT code (8 atoms): 26 s on 16 vCPUs (Intel Xeon).", "melt, quench and vibrations of the glass with PET-MAD, 6 runs (102 atoms): 2,577 to 2,705 s each on 4 vCPUs (AMD EPYC).", "r²SCAN relaxation of the glass in our DFT code, 6 runs (102 atoms): 102 to 229 s each on 16 vCPUs (AMD EPYC, Intel Xeon).", "levels of the glass in our DFT code, once with HSE06 and twice with dielectric-dependent PBE0, 6 runs (102 atoms): 208 to 728 s each on 16 vCPUs (AMD EPYC, Intel Xeon).", "melt and quench of the insulator on the channel with PET-MAD, 10 runs (224 atoms): 572 to 1,196 s each on 16 vCPUs (AMD EPYC, Intel Xeon).", "r²SCAN relaxation of the stack in our DFT code, 10 runs (224 atoms): 102 to 228 s each on 16 vCPUs (AMD EPYC, Intel Xeon)."]}